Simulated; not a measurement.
{"formula": "KCuHfS3", "space_group": "Cmcm", "property": "large polarons", "method": {"name": "r²SCAN, by Fröhlich's model and Feynman's solution of it, from the band masses, the Born charges and the vibrations at Γ", "program": "dft", "known_error": "In our tests on six simple semiconductors and halides, the electrons' coupling lay within 20% of the value that follows from measurements in five (listed by Devreese, arXiv:cond-mat/0004497) and was half of it in CuCl (whose measured phonon we took from memory), and holes, edges of d or f bands and compounds of Pb, Bi or Po weren't tested."}, "notes": ["Spin–orbit coupling is left out. Where an edge is made of the levels of Hf, other than s levels, it can change that carrier's mass severalfold, and the other values change with the mass.", "Masses are in electron masses, at the polar phonons' energy from each band edge, and α is the Fröhlich coupling. The model leaves out short-range forces, which can trap a carrier whatever its α.", "Here k is in the reciprocal vectors of the cell that is given.", "The remaining notes are on the crystal's structure and ground state.", "r²SCAN puts Cu's and Ag's filled d levels too high, so such a compound's gap is typically 0.6 to 1.1 eV too narrow, and can close."], "caution": "Some of these results are doubtful; see the notes after them.", "structure": {"cell": {"a": 3.724, "b": 14.103, "c": 9.748}, "sites": [["K", "4c", 0, 0.2556, 0.25], ["Cu", "4c", 0, 0.5358, 0.25], ["Hf", "4a", 0, 0, 0], ["S", "4c", 0, 0.9378, 0.25], ["S", "8f", 0, 0.3794, 0.5517]], "relaxed_in": "r²SCAN", "starting_structure": "a calculated one from the Materials Project"}, "values": {"electron_frohlich_coupling": null, "electron_polaron_binding_meV": null, "electron_polaron_mass_m_e": null, "hole_frohlich_coupling": 2.46, "hole_polaron_binding_meV": 71, "hole_polaron_mass_m_e": 1.3, "mean_longitudinal_polar_phonon_meV": 29}, "ground_state": {"method": "r²SCAN", "program": "dft", "energy_above_hull_meV_per_atom": 0, "magnetic_order": "none"}, "notes_on_the_results": {"notes": ["ε∞ is 6.53 and ε₀ is 27.4, and 1/ε∞ − 1/ε₀, as a mean over directions, is 0.114. The longitudinal polar modes that screen most lie between 14 and 40 meV.", "Electrons, at the zone-boundary point k = (0, 1, 0): the conductivity mass is 0.62, and α uses ⟨√m⟩² = 0.94. Summed over the polar modes, α is 2.54, and with a mean phonon of 28 meV the length √(ħ/2mω) is 12.0 Å. The polaron is bound by 73.5 meV, and its mass is 1.4. With the band's anisotropy, the coupling is taken to add to the polaron's mass as α = 3.61 would in a round band. By direction and band, the masses run from about 0.25 to 3.4 or more, so one mass stands for them only roughly. None of these numbers for the electrons counts as a value, since in r²SCAN another valley at Γ, or a flat stretch of the band, lies within 0.05 eV of their edge, and the model leaves that out.", "Holes, at Γ: the conductivity mass is 0.64, and α uses ⟨√m⟩² = 0.87. Summed over the polar modes, α is 2.46, and with a mean phonon of 28 meV the length √(ħ/2mω) is 12.5 Å. The polaron is bound by 70.8 meV, and its mass is 1.3. With the band's anisotropy, the coupling is taken to add to the polaron's mass as α = 3.40 would in a round band. By direction and band, the masses run from about 0.28 to 6.5 or more, so one mass stands for them only roughly.", "With so narrow a calculated gap, ε∞ and a light band's mass can be far off, and the polarons' values with them."]}, "run_times": {"this_property": ["r²SCAN DFPT Γ-point phonons, permittivity and Born charges with their ground state (12 atoms, 120 k-points, 810-point k-mesh for the density and further k-points of its own for the field's response): 3.4 min on 16 vCPUs (Intel Xeon).", "r²SCAN single point with band energies, 2 runs (12 atoms, 120 k-points, bands at 56 k-points): 8 to 10 s each on 16 vCPUs (AMD EPYC).", "r²SCAN single point with band energies, 2 runs (12 atoms, 120 k-points, bands at 4 k-points): 12 to 14 s each on 4 vCPUs (AMD EPYC).", "Together these used 61 vCPU-minutes."]}}